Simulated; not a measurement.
{"series": "Loss of OMe from Bi(OMe)Z2 as a radical, in the gas", "what_changes": "the ligand Z, which stays", "about": "These values are gathered from the members' own records, and the series may have further members that aren't given here. A pair of members is compared in the methods that have both. The methods disagree on it if two put it in opposite orders, each by more than any stated margin, and it's otherwise too close to tell if one is within that margin. Signs are counted likewise. A percentage is null where the mean size is within the margin. Agreement between methods doesn't show that they're right.", "quantities": [{"quantity": "the reaction's enthalpy at 298 K, in kJ/mol", "methods_and_checks": ["Single points, in Gaussian bases, on PBE0-D3(BJ) structures, with shared vibrational and spin–orbit terms. CCSD(T) is in a triple-zeta basis, with MP2's correction to quadruple zeta. A member may never have been made. The check that follows covers only the members that are marked as within it. On 36 measured main-group bond enthalpies (nearly all to H, halogens or alkyls, and none of them to Ga or In), ωB97M-V is off by a mean of 10 kJ/mol (3.1%), and passes the marks that were set beforehand."], "members": [{"member": "BiH2(OMe) (Z = H)", "ωB97M-V": 222.6, "PBE0-D3(BJ)": 215.1, "r²SCAN-D4": 212.7, "ωB97M(2)": 233.9, "CCSD(T)": 233.5}, {"member": "BiMe2(OMe) (Z = Me)", "ωB97M-V": 243.9, "PBE0-D3(BJ)": 234.6, "r²SCAN-D4": 233.2, "ωB97M(2)": 254.9, "CCSD(T)": 254.6}, {"member": "BiCl2(OMe) (Z = Cl)", "ωB97M-V": 245.7, "PBE0-D3(BJ)": 238.2, "r²SCAN-D4": 239.5, "ωB97M(2)": 260.7, "CCSD(T)": 260.0}, {"member": "Bi(OMe)3 (Z = OMe, methoxo)", "ωB97M-V": 266.0, "PBE0-D3(BJ)": 255.8, "r²SCAN-D4": 255.3, "ωB97M(2)": 277.1, "CCSD(T)": 278.4}], "agreement": {"margin": 4.0, "all methods": {"on_each_member's_sign": {"agree": 4, "disagree": 0}, "on_each_pair's_order": {"agree": 5, "disagree": 0, "too_close_to_tell": 1}}, "PBE0-D3(BJ) against ωB97M-V": {"on_each_member's_sign": {"agree": 4, "disagree": 0}, "on_each_pair's_order": {"agree": 5, "disagree": 0, "too_close_to_tell": 1}, "mean_difference": -8.62, "mean_absolute_difference_as_percent_of_the_mean_size": 3.5, "mean_absolute_difference_in_changes_between_members_as_percent_of_their_mean_size": 7.5}, "r²SCAN-D4 against ωB97M-V": {"on_each_member's_sign": {"agree": 4, "disagree": 0}, "on_each_pair's_order": {"agree": 5, "disagree": 0, "too_close_to_tell": 1}, "mean_difference": -9.38, "mean_absolute_difference_as_percent_of_the_mean_size": 3.8, "mean_absolute_difference_in_changes_between_members_as_percent_of_their_mean_size": 10.8}, "ωB97M(2) against ωB97M-V": {"on_each_member's_sign": {"agree": 4, "disagree": 0}, "on_each_pair's_order": {"agree": 5, "disagree": 0, "too_close_to_tell": 1}, "mean_difference": 12.1, "mean_absolute_difference_as_percent_of_the_mean_size": 4.9, "mean_absolute_difference_in_changes_between_members_as_percent_of_their_mean_size": 9.2}, "CCSD(T) against ωB97M-V": {"on_each_member's_sign": {"agree": 4, "disagree": 0}, "on_each_pair's_order": {"agree": 5, "disagree": 0, "too_close_to_tell": 1}, "mean_difference": 12.1, "mean_absolute_difference_as_percent_of_the_mean_size": 4.9, "mean_absolute_difference_in_changes_between_members_as_percent_of_their_mean_size": 9.3}}}, {"quantity": "the length of the bond that breaks, in Å", "methods_and_checks": ["Relaxed in PBE0-D3(BJ), in the DFT code. On 33 measured gas-phase bond lengths, PBE0-D3(BJ) is off by a mean of 0.009 Å (0.5%), and passes the marks that were set beforehand."], "members": [{"member": "BiH2(OMe) (Z = H)", "PBE0-D3(BJ)": 2.064}, {"member": "BiMe2(OMe) (Z = Me)", "PBE0-D3(BJ)": 2.079}, {"member": "BiCl2(OMe) (Z = Cl)", "PBE0-D3(BJ)": 2.028}, {"member": "Bi(OMe)3 (Z = OMe, methoxo)", "PBE0-D3(BJ)": 2.053}]}]}